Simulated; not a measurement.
{"formula": "LiGaSe2", "space_group": "Pna2_1", "property": "infrared spectrum", "method": {"name": "r²SCAN, from the harmonic vibrations at Γ and the Born charges", "program": "dft", "known_error": "In our tests of r²SCAN on 200 measured infrared and Raman lines of 41 crystals, half of the frequencies were within 1.6% and nine in ten within 7%, soft ones worst, but no intensity was compared with a measurement."}, "notes": ["By symmetry, the optical modes are 12A2, seen in Raman spectra alone; and 11A1 + 11B1 + 11B2, seen in both Raman and infrared spectra.", "Only a few kinds of bond are examined in naming a mode's motion, so it may also stretch others.", "The lines are at their harmonic, transverse frequencies. Stability away from Γ wasn't calculated. Intensities are areas, averaged over directions and for a mole of the formula as it's written. A relative one has the largest as 100, and is null where symmetry forbids the line. Brackets give the direction of the field that is absorbed. Only the main shares of the kinetic energy are given.", "The remaining notes are on the crystal's structure and ground state.", "The gap in r²SCAN is typically 20 to 30% too narrow, by our tests."], "caution": "Some of these results are doubtful; see the notes after them.", "structure": {"cell": {"a": 6.878, "b": 8.278, "c": 6.591}, "sites": [["Li", "4a", 0.0875, 0.1218, 0], ["Ga", "4a", 0.0729, 0.626, 0.0032], ["Se", "4a", 0.0662, 0.6184, 0.3704], ["Se", "4a", 0.0937, 0.1346, 0.3871]], "relaxed_in": "r²SCAN", "starting_structure": "a measured one from the Crystallography Open Database"}, "values": {"infrared_active_lines": 33, "strongest_line_cm-1": 236, "its_intensity_km_per_mol": 135, "total_intensity_km_per_mol": 1009, "highest_polar_longitudinal_frequency_cm-1": 368, "lines": [{"frequency_cm-1": 54, "symmetry": "A2", "relative_intensity": null, "raman_active": true, "kinetic_energy": "Se 71%, Ga 26%"}, {"frequency_cm-1": 57, "symmetry": "B1 (∥ a)", "relative_intensity": 0, "raman_active": true, "kinetic_energy": "Se 73%, Ga 23%"}, {"frequency_cm-1": 58, "symmetry": "A1 (∥ c)", "relative_intensity": 0, "raman_active": true, "kinetic_energy": "Se 69%, Ga 28%"}, {"frequency_cm-1": 74, "symmetry": "A1 (∥ c)", "relative_intensity": 0, "raman_active": true, "kinetic_energy": "Se 88%"}, {"frequency_cm-1": 74, "symmetry": "A2", "relative_intensity": null, "raman_active": true, "kinetic_energy": "Se 60%, Ga 38%"}, {"frequency_cm-1": 85, "symmetry": "B2 (∥ b)", "relative_intensity": 0, "raman_active": true, "kinetic_energy": "Se 80%, Ga 15%"}, {"frequency_cm-1": 85, "symmetry": "B1 (∥ a)", "relative_intensity": 0, "raman_active": true, "kinetic_energy": "Se 73%, Ga 23%"}, {"frequency_cm-1": 88, "symmetry": "A1 (∥ c)", "relative_intensity": 0, "raman_active": true, "kinetic_energy": "Se 61%, Ga 36%"}, {"frequency_cm-1": 88, "symmetry": "A2", "relative_intensity": null, "raman_active": true, "kinetic_energy": "Se 77%, Ga 20%"}, {"frequency_cm-1": 98, "symmetry": "B1 (∥ a)", "relative_intensity": 7, "raman_active": true, "kinetic_energy": "Se 66%, Ga 31%"}, {"frequency_cm-1": 101, "symmetry": "A2", "relative_intensity": null, "raman_active": true, "kinetic_energy": "Se 92%"}, {"frequency_cm-1": 104, "symmetry": "B2 (∥ b)", "relative_intensity": 0, "raman_active": true, "kinetic_energy": "Se 78%, Ga 18%"}, {"frequency_cm-1": 111, "symmetry": "A1 (∥ c)", "relative_intensity": 5, "raman_active": true, "kinetic_energy": "Se 56%, Ga 41%"}, {"frequency_cm-1": 113, "symmetry": "B2 (∥ b)", "relative_intensity": 2, "raman_active": true, "kinetic_energy": "Ga 51%, Se 48%"}, {"frequency_cm-1": 125, "symmetry": "B2 (∥ b)", "relative_intensity": 0, "raman_active": true, "kinetic_energy": "Se 87%"}, {"frequency_cm-1": 126, "symmetry": "B1 (∥ a)", "relative_intensity": 2, "raman_active": true, "kinetic_energy": "Se 81%, Ga 17%"}, {"frequency_cm-1": 128, "symmetry": "A2", "relative_intensity": null, "raman_active": true, "kinetic_energy": "Se 59%, Ga 38%"}, {"frequency_cm-1": 165, "symmetry": "A1 (∥ c)", "relative_intensity": 0, "raman_active": true, "kinetic_energy": "Se 99%"}, {"frequency_cm-1": 173, "symmetry": "A2", "relative_intensity": null, "raman_active": true, "kinetic_energy": "Se 87%"}, {"frequency_cm-1": 188, "symmetry": "B1 (∥ a)", "relative_intensity": 0, "raman_active": true, "kinetic_energy": "Se 90%"}, {"frequency_cm-1": 206, "symmetry": "B2 (∥ b)", "relative_intensity": 0, "raman_active": true, "kinetic_energy": "Se 99%", "motion": "stretches Ga–Se"}, {"frequency_cm-1": 235, "symmetry": "A1 (∥ c)", "relative_intensity": 10, "raman_active": true, "kinetic_energy": "Se 54%, Ga 46%", "motion": "stretches Ga–Se"}, {"frequency_cm-1": 236, "symmetry": "B1 (∥ a)", "relative_intensity": 100, "raman_active": true, "kinetic_energy": "Se 56%, Ga 44%", "motion": "stretches Ga–Se"}, {"frequency_cm-1": 237, "symmetry": "B2 (∥ b)", "relative_intensity": 2, "raman_active": true, "kinetic_energy": "Ga 63%, Se 36%", "motion": "stretches Ga–Se"}, {"frequency_cm-1": 237, "symmetry": "A1 (∥ c)", "relative_intensity": 83, "raman_active": true, "kinetic_energy": "Ga 63%, Se 36%", "motion": "stretches Ga–Se"}, {"frequency_cm-1": 238, "symmetry": "B2 (∥ b)", "relative_intensity": 36, "raman_active": true, "kinetic_energy": "Se 58%, Ga 42%", "motion": "stretches Ga–Se"}, {"frequency_cm-1": 242, "symmetry": "A2", "relative_intensity": null, "raman_active": true, "kinetic_energy": "Se 55%, Ga 45%", "motion": "stretches Ga–Se"}, {"frequency_cm-1": 245, "symmetry": "A2", "relative_intensity": null, "raman_active": true, "kinetic_energy": "Ga 57%, Se 43%", "motion": "stretches Ga–Se"}, {"frequency_cm-1": 246, "symmetry": "B1 (∥ a)", "relative_intensity": 2, "raman_active": true, "kinetic_energy": "Ga 60%, Se 39%", "motion": "stretches Ga–Se"}, {"frequency_cm-1": 248, "symmetry": "A1 (∥ c)", "relative_intensity": 20, "raman_active": true, "kinetic_energy": "Se 51%, Ga 49%", "motion": "stretches Ga–Se"}, {"frequency_cm-1": 249, "symmetry": "B2 (∥ b)", "relative_intensity": 62, "raman_active": true, "kinetic_energy": "Ga 69%, Se 30%", "motion": "stretches Ga–Se"}, {"frequency_cm-1": 253, "symmetry": "A2", "relative_intensity": null, "raman_active": true, "kinetic_energy": "Ga 60%, Se 40%", "motion": "stretches Ga–Se"}, {"frequency_cm-1": 260, "symmetry": "B1 (∥ a)", "relative_intensity": 8, "raman_active": true, "kinetic_energy": "Ga 59%, Se 39%", "motion": "stretches Ga–Se"}, {"frequency_cm-1": 314, "symmetry": "A2", "relative_intensity": null, "raman_active": true, "kinetic_energy": "Li 92%", "motion": "stretches Li–Se"}, {"frequency_cm-1": 314, "symmetry": "A1 (∥ c)", "relative_intensity": 49, "raman_active": true, "kinetic_energy": "Li 93%", "motion": "stretches Li–Se"}, {"frequency_cm-1": 319, "symmetry": "B2 (∥ b)", "relative_intensity": 65, "raman_active": true, "kinetic_energy": "Li 95%", "motion": "stretches Li–Se"}, {"frequency_cm-1": 326, "symmetry": "A1 (∥ c)", "relative_intensity": 90, "raman_active": true, "kinetic_energy": "Li 96%", "motion": "stretches Li–Se"}, {"frequency_cm-1": 328, "symmetry": "B1 (∥ a)", "relative_intensity": 42, "raman_active": true, "kinetic_energy": "Li 94%", "motion": "stretches Li–Se"}, {"frequency_cm-1": 329, "symmetry": "A2", "relative_intensity": null, "raman_active": true, "kinetic_energy": "Li 94%", "motion": "stretches Li–Se"}, {"frequency_cm-1": 331, "symmetry": "B2 (∥ b)", "relative_intensity": 67, "raman_active": true, "kinetic_energy": "Li 93%", "motion": "stretches Li–Se"}, {"frequency_cm-1": 335, "symmetry": "B1 (∥ a)", "relative_intensity": 0, "raman_active": true, "kinetic_energy": "Li 94%", "motion": "stretches Li–Se"}, {"frequency_cm-1": 337, "symmetry": "B1 (∥ a)", "relative_intensity": 72, "raman_active": true, "kinetic_energy": "Li 93%", "motion": "stretches Li–Se"}, {"frequency_cm-1": 338, "symmetry": "A1 (∥ c)", "relative_intensity": 0, "raman_active": true, "kinetic_energy": "Li 93%", "motion": "stretches Li–Se"}, {"frequency_cm-1": 345, "symmetry": "B2 (∥ b)", "relative_intensity": 20, "raman_active": true, "kinetic_energy": "Li 95%", "motion": "stretches Li–Se"}, {"frequency_cm-1": 353, "symmetry": "A2", "relative_intensity": null, "raman_active": true, "kinetic_energy": "Li 94%", "motion": "stretches Li–Se"}]}, "ground_state": {"method": "r²SCAN", "program": "dft", "energy_above_hull_meV_per_atom": 0, "magnetic_order": "none"}, "notes_on_the_results": {"notes": ["The second strongest line, at 326 cm⁻¹, is 90% as strong as the strongest, so a small error could make them change places.", "The Born charges, as means over directions and each element's atoms, are 1.02 for Li, 2.59 for Ga and −1.81 for Se. A line's dipole needn't follow from the mean Born charges, since their principal values run from −2.48 to −1.30 for Se."]}, "run_times": {"this_property": ["r²SCAN DFPT Γ-point phonons, permittivity and Born charges with their ground state (16 atoms, 48 k-points, further k-points of its own for the field's response): 74 s on 16 vCPUs (AMD EPYC)."]}}